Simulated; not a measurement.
{"formula": "Sc3Co7Al2", "space_group": "R-3m", "property": "magnetocrystalline anisotropy and orbital moments", "method": {"name": "r²SCAN with spin–orbit coupling, in the projected form, by second variation, summed by tetrahedra, without the spins' canting", "program": "dft", "known_error": "On 20 ferromagnetic metals in our tests, given their measured structures and orders, it had the measured easy direction for 16 and the anisotropy constant within a factor of two for 10, but another order can reverse its sign. r²SCAN has no unique form for spins that can tilt. On 60 random magnets with small cells, in the DFT code but with smearing, older PAW data and coarser k-meshes, the spin–orbit part in its multicollinear form, which we trust less, differed from the projected form's by a median of 21%, and had the other sign for 6."}, "notes": ["The anisotropy is for 0 K, and includes the dipolar energy. We haven't tested the orbital moments against measurements.", "The remaining notes are on the crystal's structure and ground state.", "r²SCAN puts the magnetic metals Cr, Fe and Co too low in energy beside many of their compounds, so one that has been made can seem unstable, most of all where that element is among its competing phases.", "r²SCAN can give a metal moments that are too large, or that the real one lacks, and can choose the wrong order."], "values": {"anisotropy_constant_MJ_per_m3": 0.1, "anisotropy_energy_meV_per_magnetic_atom": 0.015, "easy_axis": "c", "direction_is_clear_of_the_k_point_error": true, "orbital_moments_μB": {"spins along c": {"Sc2": -0.013, "Co1": 0.066, "Co2": 0.078}, "spins along a": {"Sc2": -0.012, "Co1": 0.068, "Co2": 0.073}}}, "structure": {"cell": {"a": 4.985, "c": 23.066}, "sites": [["Sc", "3a", 0, 0, 0], ["Sc", "6c", 0, 0, 0.1406], ["Co", "3b", 0, 0, 0.5], ["Co", "18h", 0.1655, 0.8345, 0.248], ["Al", "6c", 0, 0, 0.3331]], "relaxed_in": "r²SCAN", "starting_structure": "a guess, made by putting other elements into a known structure and scaling its cell"}, "ground_state": {"method": "r²SCAN", "program": "dft", "energy_above_hull_meV_per_atom": 51, "magnetic_order": "antiferromagnetic"}, "notes_on_the_results": {"notes": ["In the calculated order, spins are parallel out to 2.51 Å, and opposed in all of the Co2–Co2 pairs at 3.94 Å and in none at 4.02 Å. An element's sites are numbered as they come in the structure. The real crystal's pattern can be another.", "Spin–orbit coupling is added to the collinear state by second variation. In r²SCAN the spin moments within atomic spheres are Sc2 ±0.32, Co1 ±1.86, Co2 ±1.43 μB. The magnetic atoms are taken to be those of Co1 and Co2.", "The easy axis is c. Spins at right angles to it, along a, cost 0.0150 meV per magnetic atom more, so K = 0.102 MJ/m³, to within about 0.011 from the k-points and how they are summed.", "In meV per magnetic atom, the energy along a less that along c is made of +0.042 from spin–orbit coupling in second variation with smearing, −0.003 from removing the smearing and −0.024 from the dipolar fields between the atoms (without a sample's shape). Half the change in each element's spin–orbit energy is Sc +0.003, Co +0.041, Al +0.000. That splits what two elements cause together equally between them, and would add up to the first part if second order were exact.", "Orbital moments are means over a site's atoms, projected on orthogonalised (Löwdin) atomic orbitals, in second variation, and positive where parallel to the atom's spin.", "The dipolar part is summed over the spin density of the run without spin–orbit coupling. It leaves out each atom's field on itself, taking an atom to be all the points that lie nearest to it. With touching spheres as the atoms, it would be −0.0235 meV per magnetic atom, in place of −0.0238.", "In its projected form, r²SCAN sees the spin density only along the direction that is being tested, so a tilt of the spins away from that direction has no exchange field. Symmetry lets the spins cant when they lie along some of these directions. The projected form leaves out the energy of that canting, which can exceed the whole anisotropy, and reverse its sign.", "The finest k-mesh has 1,024 points. The directions' energies are summed on it by tetrahedra, which have no smearing but converge more slowly with the k-mesh. The density, the spin and orbital moments and the elements' shares have a Gaussian smearing of 0.1 eV. The PAW data and the cutoff, of 561 eV, are the defaults of the DFT code."]}, "run_times": {"this_property": ["r²SCAN single point (24 atoms, 128 k-points, spin-polarised): 93 s on 8 vCPUs (Intel Xeon).", "NumPy and SciPy, dipolar sum over the spin density: 22 s on 8 vCPUs (Intel Xeon).", "r²SCAN single point with force-theorem magnetic anisotropy, continued from the converged state, 2 runs (24 atoms, 128 k-points, spin-polarised): 3.4 min and 14 min (1,024-point k-mesh for the non-self-consistent bands) on 8 vCPUs (Intel Xeon).", "Together these used 2.6 vCPU-hours."]}}